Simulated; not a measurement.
{"guest": "W", "face": "IrAl(110)", "about": "W in place of Al, from the face inwards. That bears on whether it gathers at the face of a growing film of IrAl, or is buried in it. The face was cut from the crystal with a = 3.01 Å, with Al and Ir outermost.", "method": "Plane-wave PAW DFT in VASP 6.6.1, with its usual datasets at 450 eV. rev-vdW-DF2 made the structures, from the proposals of the learned potential PET-MAD. RPBE, BEEF-vdW and r²SCAN+rVV10 are single points on those, with all lengths scaled to each one's own lattice. The face is an ideal one, in a small cell with no other defect, and energies are electronic unless they say otherwise. The slab is Al24Ir24, 10.8 Å thick with its lowest 16 atoms held, in a cell of 0.51 nm² by 24.1 Å. Its k-mesh is 3×3 for structures and 5×5 for energies, which are extrapolated from a Gaussian smearing of 0.2 eV, and have a dipole correction. The slab's runs have no spin, and each state was tested for a magnet from one start in rev-vdW-DF2. Against rev-vdW-DF2's, lengths are +0.8% in RPBE, +0.5% in BEEF-vdW, -0.5% in r²SCAN+rVV10. The guest is counted from solid W, and the atom that it replaces from solid Al, which needn't be in equilibrium with this compound.", "search": "One Al atom was replaced in each of 3 of its planes. At each site, PET-MAD relaxed 32 starts up to 1.5 Å off the site, and DFT the lowest one or two that stayed within 2.4 Å of it and left the other atoms on theirs. Any structure in which whole planes of the film had slid was set aside, even if lower, since these values are for the unfaulted film. The guest may be lower between the atoms, on top of the face, or where a neighbour has filled the site, none of which is sought here, and nor is any barrier.", "known_errors": ["Our check against measurements, mostly quoted ones, had only lone atoms in pure metals, with no halogen and only two on a lattice site. It added the interstitials' zero-point energies. For the deepest H's energy against the enthalpy of solution in the bulk, in 14 cases (H), rev-vdW-DF2 was off by a mean 0.11 eV (24% of their mean size), and by 21% in the changes between them, which met our mark. The first figure is 42% in RPBE, 52% in BEEF-vdW and 23% in r²SCAN+rVV10. For the face's state against the deepest, beside the enthalpy of segregation, in 15 cases (C, S, Si and H), rev-vdW-DF2 was off by a mean 0.29 eV (23% of their mean size), and by 56% in the changes between them, which missed our mark. The first figure is 25% in RPBE, 25% in BEEF-vdW and 30% in r²SCAN+rVV10. Those on a lattice site were off by 0.70 eV (50%) and 0.75 eV (79%), against measurements that we had marked beforehand as weak.", "In random samples, the differences between a case's states and tops moved by a mean 0.01 eV (1% of their mean size) and at most 0.10 eV, in 174 cases, with two more k-points each way in rev-vdW-DF2. Lone atoms' formation energies then moved by a mean 0.01 eV (1% of their mean size) and at most 0.14 eV, in 171 cases. The Bader charges' grid wasn't tested.", "Our DFT code, a second code with its own datasets, differed on the energies between states and tops by a mean 0.02 eV (1% of their mean size) and at most 0.14 eV, in 122 cases, and in r²SCAN+rVV10 by a mean 0.02 eV (1% of their mean size) and at most 0.15 eV, in 122 cases. It didn't repeat the formation energies.", "On lattice sites, a larger slab moved those differences in rev-vdW-DF2 by a mean 0.11 eV (13% of their mean size) and at most 0.53 eV, in 18 cases, and the formation energies by a mean 0.09 eV (5% of their mean size) and at most 0.59 eV, in 20 cases.", "Between the atoms, a larger slab moved those differences in rev-vdW-DF2 by a mean 0.08 eV (4% of their mean size) and at most 0.37 eV, in 9 cases, and the formation energies by a mean 0.05 eV (4% of their mean size) and at most 0.20 eV, in 9 cases.", "With three times the starts, on the same potential, 1 of 119 states and 1 of 15 tops were new or over 0.05 eV lower."], "sites": [{"site_under_the_outermost_atoms_Å": 0.0, "the_guest_lies": "in the site", "formation_energy_eV": {"rev-vdW-DF2": 2.42, "RPBE": 2.28, "BEEF-vdW": 2.44, "r²SCAN+rVV10": 2.53, "range": "0.25 eV, 10% of their mean size", "signs": "agree"}, "energy_over_that_at_4.4_Å_eV": {"rev-vdW-DF2": -0.84, "RPBE": -0.87, "BEEF-vdW": -0.85, "r²SCAN+rVV10": -1.08, "range": "0.24 eV, 26% of their mean size", "signs": "agree"}, "in_rev-vdW-DF2": {"move_off_the_site_Å": 0.12, "height_over_the_clean_face's_outermost_atoms_Å": -0.12, "nearest_neighbours_Å": {"Ir": [2.62, 2.62, 2.62, 2.62, 2.63, 2.63], "Al": [2.99, 2.99, 3.03, 3.04]}, "bader_charge_e": 0.95, "largest_move_of_a_film_atom_Å": 0.16, "it_and_its_neighbours_Å": "W 0.00 0.00 -0.12; Ir -2.47 -0.86 -0.23; Ir 0.01 -2.62 -0.23; Ir 2.47 0.86 -0.23; Ir -0.01 2.62 -0.23; Ir -1.22 0.86 -2.29; Ir 1.22 -0.86 -2.29; Al 2.43 -1.72 0.16; Al -2.43 1.72 0.16; Al 1.25 1.77 -2.24; Al -1.25 -1.77 -2.24"}}, {"site_under_the_outermost_atoms_Å": 2.2, "the_guest_lies": "in the site", "formation_energy_eV": {"rev-vdW-DF2": 2.31, "RPBE": 2.21, "BEEF-vdW": 2.36, "r²SCAN+rVV10": 2.53, "range": "0.32 eV, 14% of their mean size", "signs": "agree"}, "energy_over_that_at_4.4_Å_eV": {"rev-vdW-DF2": -0.96, "RPBE": -0.93, "BEEF-vdW": -0.93, "r²SCAN+rVV10": -1.08, "range": "0.15 eV, 15% of their mean size", "signs": "agree"}, "in_rev-vdW-DF2": {"move_off_the_site_Å": 0.17, "height_over_the_clean_face's_outermost_atoms_Å": -2.08, "nearest_neighbours_Å": {"Ir": [2.48, 2.48, 2.62, 2.62, 2.62, 2.62, 2.77, 2.77], "Al": [3.0, 3.0]}, "bader_charge_e": 1.17, "largest_move_of_a_film_atom_Å": 0.13, "it_and_its_neighbours_Å": "W 0.00 0.00 -2.08; Ir 1.25 -0.89 -0.13; Ir -1.25 0.89 -0.13; Ir -2.46 -0.87 -2.32; Ir 0.00 2.60 -2.32; Ir 0.00 -2.60 -2.32; Ir 2.46 0.87 -2.32; Ir -1.23 0.86 -4.41; Ir 1.22 -0.87 -4.41; Al -2.45 1.73 -2.22; Al 2.45 -1.73 -2.22"}}, {"site_under_the_outermost_atoms_Å": 4.4, "the_guest_lies": "in the site", "formation_energy_eV": {"rev-vdW-DF2": 3.27, "RPBE": 3.15, "BEEF-vdW": 3.29, "r²SCAN+rVV10": 3.61, "range": "0.46 eV, 14% of their mean size", "signs": "agree"}, "in_rev-vdW-DF2": {"move_off_the_site_Å": 0.1, "height_over_the_clean_face's_outermost_atoms_Å": -4.29, "nearest_neighbours_Å": {"Ir": [2.54, 2.54, 2.61, 2.61, 2.61, 2.61, 2.68, 2.68], "Al": [3.01, 3.01, 3.04, 3.04]}, "bader_charge_e": 1.15, "largest_move_of_a_film_atom_Å": 0.16, "it_and_its_neighbours_Å": "W 0.00 0.00 -4.29; Ir 1.24 -0.88 -2.26; Ir -1.24 0.88 -2.26; Ir -2.46 -0.87 -4.40; Ir 0.00 2.61 -4.40; Ir 0.00 -2.61 -4.40; Ir 2.46 0.87 -4.40; Ir -1.23 0.87 -6.51; Ir 1.22 -0.87 -6.51; Al -2.46 1.74 -4.36; Al 2.46 -1.74 -4.36; Al -1.24 -1.76 -2.15; Al 1.25 1.76 -2.15"}}], "run_times": ["rev-vdW-DF2 single points on a crystal at several volumes in VASP, 3 runs (1 to 2 atoms): 364 to 403 s each on 16 vCPUs (AMD EPYC).", "RPBE single points on a crystal at several volumes in VASP, 3 runs (1 to 2 atoms): 19 to 24 s each on 16 vCPUs (AMD EPYC).", "BEEF-vdW single points on a crystal at several volumes in VASP, 3 runs (1 to 2 atoms): 228 to 438 s each on 16 vCPUs (AMD EPYC, Intel Xeon).", "r²SCAN+rVV10 single points on a crystal at several volumes in VASP, 3 runs (1 to 2 atoms): 94 to 107 s each on 16 vCPUs (AMD EPYC).", "a search with the learned potential PET-MAD, 4 runs (48 atoms): 27 to 47 s each on 16 vCPUs (AMD EPYC, Intel Xeon).", "rev-vdW-DF2 relaxation of a slab in VASP, with the learned potential PET-MAD choosing the steps, 5 runs (48 atoms): 297 to 588 s each on 16 vCPUs (AMD EPYC, Intel Xeon).", "rev-vdW-DF2 single point on a slab in VASP, with Bader's charges by critic2, 4 runs (48 atoms): 307 to 416 s each on 16 vCPUs (AMD EPYC, Intel Xeon).", "RPBE, BEEF-vdW and r²SCAN+rVV10 single points on a slab in VASP, 4 runs (48 atoms): 922 to 1,588 s each on 16 vCPUs (AMD EPYC, Intel Xeon).", "rev-vdW-DF2 test for spin in VASP, 4 runs (48 atoms): 706 to 858 s each on 16 vCPUs (AMD EPYC)."]}